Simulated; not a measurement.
{"formula": "CaLa2YS4", "space_group": "P2/m", "property": "Bader charges", "method": {"name": "r²SCAN, with Bader's analysis of the density", "program": "our DFT code", "known_error": "In our tests on over 100 crystals, our DFT code's and VASP's mean charges of an element differed by 0.01 e in the median, and by about 0.3 e at most, in perchlorates, where our DFT code's match a calculation with all the electrons."}, "notes": ["A Bader charge is not an oxidation state: in a salt it's usually smaller, and in an alloy it also counts how the atoms share the space.", "Our own script averages the atoms' charges, and gives any maximum of the density on a bond between two like atoms of a non-metal or metalloid to those atoms.", "Electrons between the atoms, as in an electride, count as an atom's unless the density has a maximum there."], "structure": {"cell": {"a": 7.001, "b": 4.036, "c": 7.096, "beta": 109.12}, "sites": [["Ca", "1a", 0, 0, 0], ["La", "1f", 0, 0.5, 0.5], ["La", "1g", 0.5, 0, 0.5], ["Y", "1e", 0.5, 0.5, 0], ["S", "2m", 0.2585, 0, 0.7697], ["S", "2n", 0.2471, 0.5, 0.2325]], "relaxed_in": "r²SCAN", "starting_structure": "a calculated one from the Alexandria database"}, "values": {"mean_charges_e": {"Ca": 1.45, "La": 1.54, "Y": 1.84, "S": -1.59}, "mean_basin_volumes_Å3": {"Ca": 13.1, "La": 22.9, "Y": 15.5, "S": 28.8}}, "ground_state": {"method": "r²SCAN", "program": "our DFT code", "energy_above_hull_meV_per_atom": 30, "magnetic_order": "none"}, "run_times": {"this_property": ["Our DFT code, r²SCAN single point with Bader charges (8 atoms, 432 k-points): 7 s on 16 vCPUs (Intel Xeon)."]}}